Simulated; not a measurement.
{"formula": "CuGaTe4Cl4", "space_group": "P2_1/c", "property": "band gap", "method": {"name": "HSE06, without phonons or spin–orbit coupling, but for the values that name the coupling", "program": "dft", "known_error": "In our tests on 80 compounds of Cu or Ag, HSE06 missed the measured gap by 0.35 eV on average, and was usually too narrow."}, "notes": ["HSE06's band edges were sought on its k-mesh, at points where the ground state's bands lie at or near their edges, and where its own levels pointed to a narrower gap. So a place that symmetry doesn't fix is usually taken from those bands, and is only rough.", "The change that spin–orbit coupling makes to the gap is from HSE06 made self-consistent with it.", "Coordinates of k are in the reciprocal axes of the conventional cell."], "structure": {"cell": {"a": 11.056, "b": 6.839, "c": 16.653, "beta": 112.78}, "sites": [["Cu", "4e", 0.0463, 0.2302, 0.3601], ["Ga", "4e", 0.3536, 0.2403, 0.0558], ["Te", "4e", 0.0214, 0.5882, 0.3913], ["Te", "4e", 0.1788, 0.1822, 0.2657], ["Te", "4e", 0.1807, 0.58, 0.2018], ["Te", "4e", 0.2347, 0.7432, 0.3602], ["Cl", "4e", 0.1666, 0.0829, 0.4998], ["Cl", "4e", 0.2891, 0.5469, 0.5808], ["Cl", "4e", 0.4305, 0.2428, 0.9542], ["Cl", "4e", 0.4844, 0.1273, 0.6754]], "relaxed_in": "r²SCAN+rVV10", "starting_structure": "a calculated one from the Materials Cloud three-dimensional crystals database, as copied in the data set Massive Atomic Diversity"}, "values": {"band_gap_eV": 1.43, "gap_type": "indirect", "valence_top_at": "zone-boundary point k = (0.5, 0, 0)", "conduction_bottom_at": "near k = (0, 0.3, 0)", "least_direct_gap_eV": 1.78, "least_direct_gap_at": "near k = (0.44, 0, −0.63)", "band_gap_with_spin_orbit_eV": 1.39, "least_direct_gap_with_spin_orbit_eV": 1.64}, "ground_state": {"method": "r²SCAN+rVV10", "program": "dft", "energy_above_hull_meV_per_atom": 0, "band_gap_eV": 0.99, "band_gap_with_spin_orbit_eV": 0.96, "magnetic_order": "none"}, "run_times": {"this_property": ["HSE06 single point with band energies, 2 runs (40 atoms, 4 k-points): 97 s (bands at 8 k-points) and 1.8 min (bands at 3 k-points) on 32 vCPUs (Intel Xeon).", "HSE06+SOC single point with band energies (40 atoms, 4 k-points, bands at 3 k-points): 17 min on 32 vCPUs (Intel Xeon).", "Together these used 11 vCPU-hours."]}}